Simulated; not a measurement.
{"what": "Modifying a surface, as before an etch: added HF, on Ge(100)-(2×1), with one H on each dimer atom", "coverage": "1 HF molecule in the cell, which is 0.8 per nm², or 1/8 for each (1×1) cell of the unreconstructed face", "series": "The coverage changes, through 1, 2, 3, 4 and 6 in the cell.", "method": "Plane-wave PAW DFT in our DFT code, with a smooth cutoff centred on 570 eV, a Γ-centred 3×3 mesh, a dipole correction, and Gaussian smearing of 0.02 eV, extrapolated to zero. Slabs and gases were relaxed in r²SCAN+rVV10. RPBE, rev-vdW-DF2 and HSE06 are single points on the r²SCAN+rVV10 structures and lattice, and of those only rev-vdW-DF2 has dispersion. The cell keeps the untreated lattice, so a modified layer can be strained. Energies have no zero-point, thermal or spin–orbit terms, and none is a barrier. Each slab's energy had a search for lower electronic states, spin-polarised ones included (a lighter one in HSE06). Each gas is the lowest of a few shapes, in each functional's own lowest spin, which needn't be the measured ground state.", "starting_surface": "Ge₅₆H₂₄, over 128.0 Å². The slab was cut from the bulk crystal, with 7 atomic layers and an H-capped back. The lowest 2 layers and their H are held.", "search": "Basin hopping with short anneals, on the learned potentials PET-MAD-XS and PET-MAD-S (1.6), which have no spin, tried 4,748 structures, with the added atoms on the surface, in its bonds and beneath it. The lowest structures on like materials and with other added elements were also tried here, first on a learned potential. The surface's own atoms could move, but none was added or lost. A structure didn't count if a molecule had come off (but for a hydride that hydrogen bonds hold), if two like added atoms had bonded, if one lay among the held atoms, or if it stood over 6 Å above the starting top. DFT calculated 12 of them and relaxed 5, with PET-MAD-S choosing the optimiser's steps. The lowest in this cell needn't be the real surface's form, nor one that it can reach.", "known_errors": "This kind's check against measurements passed for structures, and missed for energies and levels. In r²SCAN+rVV10, 25 bond lengths of adatoms on metals, Si and Ge were off by a mean 1.3% (0.03 Å), and the commonest site was right in all 30 layers, though for I on Ni(100) the lowest structure was a rebuilt one, and not the measured overlayer. It overbound H, O, Cl and I on metals by a mean 12% of the bond to the free atom (0.41 eV in 14 cases, against a mark of 8%), and by 28% in the four with a halogen. On those 14, rev-vdW-DF2 erred by 12% and RPBE by 5%. They take the lowest calculated coverage, which can be below the measured one. In r²SCAN+rVV10, eight changes of a work function, ionisation energy or electron affinity were off by a mean 38% (0.51 eV, against a mark of 25%), and 11 of 12 measured signs were right. The largest error was 87% (2.6 eV), for O on diamond, where the search found a rebuilt layer that the real surface needn't have. No binding energy was checked on a semiconductor. Against nine measured enthalpies of reactions among main-group gases, the bare electronic energies were off by a mean 2% (0.16 eV) in r²SCAN+rVV10, 8% in RPBE, 5% in rev-vdW-DF2 and 2% in HSE06. Against four of tungsten's fluorides, which also lack spin–orbit coupling, r²SCAN+rVV10 overbound by a mean 7% (0.9 eV). Removal energies haven't been checked against measurements, and aren't etch rates. They can jump by several eV between coverages, with how well the hole heals. Of about 1,600 whose remaining atoms another calculation also reached, a fifth were over 10% lower with the rest in its lowest known form. RPBE's removal energies can be far below the others'. In one test each on Si, TiN and HfO₂, relaxing the slabs in RPBE at its own volume raised them by 1, 5 and 19% (up to 0.65 eV), which closed under a fifth of that difference. A second search, twice as hard and from another seed, ended over 0.05 eV a cell above or below the first in 3 of 78 plain overlayers, and in 33 of 76 rebuilt layers. Those 33 differed by a median 3% of the mean reaction energy (0.04 eV), and four by over 10%. On the same structures and one k-point, VASP differed from our DFT code by a mean 0.7% in both 173 reaction energies (0.01 eV) and 100 removal energies (0.03 eV). Lower structures can still have been missed. A rebuilt layer's shift of levels depends on the structure that its search ended in, which all the methods share. In 76 such layers a second search moved it by a mean 22% (0.24 eV) in r²SCAN+rVV10, and by up to 2 eV, with a change of sign. It moved 78 plain overlayers' shifts by a mean 4%, and seven of those by 0.05 to 0.5 eV.", "lowest_structure_in_r²SCAN+rVV10": "Back bonds broken in the cell: 1. Added atoms that lie beneath a neighbour: 0. Still whole: 0 of the 1 HF.", "reaction_energies_eV (negative is downhill)": [{"reaction": "HF(g) → HF(surface, split or whole)", "mean_from_the_starting_surface": {"r²SCAN+rVV10": -0.39, "RPBE": -0.02, "rev-vdW-DF2": -0.3, "HSE06": -0.11}, "methods_on_its_sign": "too near zero to tell"}], "taking_off_an_atom": {"about": "The energy to take one atom of the surface into the gas, alone or with ligands from within 5 Å. PET-MAD-S ranked up to 12 unlike atoms that have enough within that reach, mostly with only their own and the nearest others, and DFT relaxed what the easiest of those left behind. That had no further search, so each value is an upper bound on its reaction's energy in this cell. A lone atom was taken from a modified site. Bonds and moves are net changes, since a like atom can drop into the hole. Only these products were tried.", "from_this_surface": [{"leaves_as": "GeH₂(g)", "its_unpaired_electrons_in_r²SCAN+rVV10": 0, "energy_eV": {"r²SCAN+rVV10": 3.98, "RPBE": 2.65, "rev-vdW-DF2": 3.25, "HSE06": 3.69}, "methods_on_the_sign": "they agree", "bonds_cut": {"Ge–Ge": 2}, "its_ligands": "It had 2 of its 2 ligands already.", "atoms_tried": 9, "largest_move_of_the_rest_Å": 0.44}], "from_the_starting_surface": [{"leaves_as": "GeH(g)", "its_unpaired_electrons_in_r²SCAN+rVV10": 1, "energy_eV": {"r²SCAN+rVV10": 5.78, "RPBE": 4.53, "rev-vdW-DF2": 5.07, "HSE06": 5.62}, "methods_on_the_sign": "they agree", "bonds_cut": {"Ge–Ge": 3}, "its_ligands": "It had 1 of its 1 ligand already.", "atoms_tried": 3, "largest_move_of_the_rest_Å": 1.47, "with_the_rest_in_its_lowest_known_form": {"about": "Another calculation reached a lower structure of the remaining atoms, by taking GeI off the surface with H replaced by I (1 in the cell). Getting there from this one may take several hops, which weren't calculated.", "energy_eV": {"r²SCAN+rVV10": 5.58, "RPBE": 4.3, "rev-vdW-DF2": 4.84, "HSE06": 5.41}}}]}, "the_modified_layer": {"about": "All in r²SCAN+rVV10, as means over each group. For the surface's own atoms, two numbers are the values before and after the modification. Bonds are judged by distance. A back bond joins two of the starting surface's atoms, other than H and terminal groups, and counts as broken once it's 25% longer or another atom has gone into it. ICOHP (more negative for a stronger covalent bond, and not a bond energy) and the bond order ICOBI come from our DFT code's own, still provisional projection, and compare only between bonds of the same elements. Bader's charges are left out where their basins are in doubt. Löwdin's depend on the projection, and show only trends.", "added_atoms": [{"atoms": "1 F, bonded to 1 Ge", "height_over_those_Å": 1.66, "Bader_charge_e": -0.73, "Löwdin_charge_e": -0.48, "F–Ge": {"length_Å": 1.762, "ICOHP_eV": -6.66, "ICOBI": 0.65}}, {"atoms": "1 H, bonded to 1 Ge", "height_over_those_Å": 0.6, "Bader_charge_e": -0.32, "Löwdin_charge_e": -0.04, "H–Ge": {"length_Å": 1.538, "ICOHP_eV": -5.94, "ICOBI": 0.94}}], "lowest_and_highest_added_atom_over_the_starting_top_Å": [-0.73, 0.14], "mean_distance_to_the_nearest_like_added_atom_Å": {"H": 11.31, "F": 11.31}, "the_surface's_atoms": [{"atoms": "1 Ge, bonded to 1 F of the added atoms", "rise_Å": -0.08, "Bader_charge_e": [0.31, 0.66], "change_of_Löwdin_charge_e": 0.48, "back_bonds_an_atom": {"before": 3.0, "kept": 3.0}, "kept_back_bonds": {"to": "Ge", "length_Å": [2.464, 2.47], "ICOHP_eV": [-5.07, -5.14], "ICOBI": [0.9, 0.856]}}, {"atoms": "1 Ge, bonded to 1 H of the added atoms", "rise_Å": 0.11, "Bader_charge_e": [0.31, 0.63], "change_of_Löwdin_charge_e": 0.07, "back_bonds_an_atom": {"before": 3.0, "kept": 2.0, "broken": 1.0}, "kept_back_bonds": {"to": "Ge", "length_Å": [2.447, 2.434], "ICOHP_eV": [-5.22, -5.28], "ICOBI": [0.906, 0.919]}}], "broken_back_bonds_in_the_cell": 1}, "levels_eV": {"about": "The edges are the highest filled and lowest empty levels on the mesh, from the vacuum over the top face. The whole slab's are often states of its untreated back, so the upper half's take only levels with a third or more of their weight above about the starting slab's middle, and can jump by 1 eV or more as a level crosses that share. They are a thin slab's, which may be surface states, and aren't the bulk's ionisation energy or electron affinity.", "edges": {"r²SCAN+rVV10": {"before": {"whole_slab": [-4.92, -3.54], "upper_half": [-4.92, -3.54]}, "after": {"whole_slab": [-5.21, -3.67], "upper_half": [-5.21, -3.67]}}, "HSE06": {"before": {"whole_slab": [-5.09, -3.35], "upper_half": [-5.09, -3.35]}, "after": {"whole_slab": [-5.4, -3.5], "upper_half": [-5.4, -3.5]}}}, "rise_of_the_vacuum_level_over_the_held_atoms'_potential": {"r²SCAN+rVV10": 0.29, "RPBE": 0.27, "rev-vdW-DF2": 0.27, "HSE06": 0.31}}, "other_structures": {"others_that_r²SCAN+rVV10_relaxed_to_within_0.01_to_0.2_eV_a_cell": 4}, "structure": {"about": "Relaxed in r²SCAN+rVV10, in Cartesian Å, and without its 56 deepest atoms.", "cell": [[11.313, 0.0, 0.0], [0.0, 11.313, 0.0], [0.0, 0.0, 30.0]], "added": ["F 2.97 2.69 12.85", "H 7.40 9.57 11.98"], "others": ["H 5.81 5.50 12.71", "H 0.15 11.16 12.71", "H 5.49 0.17 12.71", "H 8.33 2.98 12.71", "H 2.68 8.64 12.71", "H 10.72 6.25 12.55", "H 9.10 7.87 12.54", "H 1.11 4.55 11.96", "Ge 0.10 5.55 11.38", "Ge 8.40 8.57 11.37", "Ge 6.20 5.13 11.27", "Ge 0.53 10.77 11.27", "Ge 7.96 3.36 11.27", "Ge 2.30 9.01 11.27", "Ge 5.15 0.50 11.25", "Ge 3.38 2.28 11.18", "Ge 9.85 4.29 10.01", "Ge 1.37 7.12 10.01", "Ge 7.11 7.02 10.01", "Ge 9.95 9.86 10.01", "Ge 4.16 9.97 10.00", "Ge 7.00 1.50 10.00", "Ge 4.34 4.20 9.99", "Ge 1.46 1.32 9.99"]}, "run_times": ["r²SCAN+rVV10 relaxation of the starting surface in our DFT code, with other functionals' single points (80 atoms): 1,788 s on 16 vCPUs (Intel Xeon).", "r²SCAN+rVV10 relaxations of a gas in our DFT code, with other functionals' single points, 3 runs (2 to 3 atoms): 498 to 1,851 s each on 8 vCPUs (AMD EPYC).", "relaxations with the treatment undone, on the learned potential PET-MAD-S (1.6): 20 s on 16 vCPUs (AMD EPYC 9755).", "r²SCAN+rVV10 relaxations of the surfaces that products leave behind, in our DFT code, with other functionals' single points (78 atoms): 8,204 s on 16 vCPUs (Intel Xeon).", "HSE06 single points in our DFT code, from r²SCAN+rVV10's states, 2 runs (80 to 82 atoms): 99 to 100 s each on one H100.", "a look for atoms to remove, on the learned potential PET-MAD-S (1.6): 40 s on 16 vCPUs (Intel Xeon).", "basin hopping on the learned potentials PET-MAD-XS and PET-MAD-S (1.6), 2 runs (82 atoms): 718 to 893 s each on 16 vCPUs (AMD EPYC, Intel Xeon).", "r²SCAN+rVV10 relaxations of a coverage's candidates in our DFT code, with other functionals' single points (82 atoms): 5,640 s on 16 vCPUs (Intel Xeon).", "relaxations with a learned potential, and not DFT, 2 runs (82 atoms): 1 s each on one shared H100.", "r²SCAN+rVV10 relaxations of the surfaces that products leave behind, in our DFT code, with other functionals' single points (79 atoms): 1,400 s on 32 vCPUs (AMD EPYC).", "a look for atoms to remove, on the learned potential PET-MAD-S (1.6): 37 s on 32 vCPUs (AMD EPYC 9755)."]}